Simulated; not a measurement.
{"formula": "Ag2WO4", "space_group": "Fd-3m", "property": "the gap and the moments in a hybrid functional", "method": {"name": "a hybrid functional, starting from the crystal as relaxed in r²SCAN", "program": "dft", "settings": {"hybrid": "PBE0"}, "run_in": "PBE0", "as_run": ["The DFT code calculated the crystal as relaxed in r²SCAN, with no atom moved, in PBE0, which has 25% exact exchange at every range, with the rest of exchange and correlation from PBE."], "in_general": "Bands and any moments are made self-consistent in the hybrid from the ground state's magnetic order, with atoms held and without spin–orbit coupling. The less a crystal screens, the more exact exchange it needs. In our tests against 125 nonmagnetic solids' measured gaps, HSE06 was mostly nearer where PBE0 gave under 5 eV, which averaged 0.5 too wide. PBE0 was nearer above. Beyond 6.5 eV both fell short. The DFT code gives the levels and the moments, and our own scripts find the band edges among them."}, "notes": ["The DFT code calculated the crystal as relaxed in r²SCAN, with no atom moved, in PBE0, which has 25% exact exchange at every range, with the rest of exchange and correlation from PBE."], "values": {"band_gap_by_PBE0_in_eV": 4.04}, "structure": {"origin_choice": 2, "cell": {"a": 9.345}, "sites": [["Ag", "16c", 0, 0, 0], ["W", "8b", 0.375, 0.375, 0.375], ["O", "32e", 0.2646, 0.2646, 0.2646]], "relaxed_in": "r²SCAN", "starting_structure": "a calculated one from the Open Quantum Materials Database"}, "notes_on_the_results": {"notes": ["Band gap (PBE0): 4.04 eV, direct, at Γ. r²SCAN's own gap is 2.11 eV, and direct."]}, "run_times": {"this_calculation": ["PBE0 single point (14 atoms, 4×4×4 k-mesh): 21 s on 16 vCPUs (Intel Xeon)."]}}